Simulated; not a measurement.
{"formula": "Al2CO", "space_group": "I-42d", "property": "infrared spectrum", "method": {"name": "r²SCAN, from the harmonic vibrations at Γ and the Born charges", "program": "dft", "known_error": "In our tests of r²SCAN on 200 measured infrared and Raman lines of 41 crystals, half of the frequencies were within 1.6% and nine in ten within 7%, soft ones worst, but no intensity was compared with a measurement."}, "notes": ["By symmetry, the optical modes are A1 + 3B1, seen in Raman spectra alone; 3B2 + 6E, seen in both Raman and infrared spectra; and 2A2, seen in neither.", "Only a few kinds of bond are examined in naming a mode's motion, so it may also stretch others.", "The lines are at their harmonic, transverse frequencies. Stability away from Γ wasn't calculated. Intensities are areas, averaged over directions and for a mole of the formula as it's written. A relative one has the largest as 100, and is null where symmetry forbids the line. Brackets give the direction of the field that is absorbed. Only the main shares of the kinetic energy are given.", "The remaining notes are on the crystal's structure and ground state.", "The gap in r²SCAN is typically 20 to 30% too narrow, by our tests."], "structure": {"cell": {"a": 4.413, "c": 9.179}, "sites": [["Al", "8d", 0.2392, 0.25, 0.125], ["C", "4a", 0, 0, 0], ["O", "4b", 0, 0, 0.5]], "relaxed_in": "r²SCAN", "starting_structure": "a calculated one from the Alexandria database"}, "values": {"infrared_active_lines": 9, "strongest_line_cm-1": 476, "its_intensity_km_per_mol": 1211, "total_intensity_km_per_mol": 4301, "highest_polar_longitudinal_frequency_cm-1": 944, "lines": [{"frequency_cm-1": 277, "symmetry": "E (⊥ c)", "relative_intensity": 2, "raman_active": true, "kinetic_energy": "Al 96%"}, {"frequency_cm-1": 311, "symmetry": "E (⊥ c)", "relative_intensity": 14, "raman_active": true, "kinetic_energy": "Al 80%, C 16%"}, {"frequency_cm-1": 357, "symmetry": "B2 (∥ c)", "relative_intensity": 17, "raman_active": true, "kinetic_energy": "Al 87%", "motion": "stretches Al–O"}, {"frequency_cm-1": 370, "symmetry": "B1", "relative_intensity": null, "raman_active": true, "kinetic_energy": "Al 92%"}, {"frequency_cm-1": 438, "symmetry": "B2 (∥ c)", "relative_intensity": 30, "raman_active": true, "kinetic_energy": "O 74%, Al 20%", "motion": "stretches Al–O"}, {"frequency_cm-1": 438, "symmetry": "B1", "relative_intensity": null, "raman_active": true, "kinetic_energy": "O 97%", "motion": "stretches Al–O"}, {"frequency_cm-1": 449, "symmetry": "E (⊥ c)", "relative_intensity": 5, "raman_active": true, "kinetic_energy": "O 95%", "motion": "stretches Al–O"}, {"frequency_cm-1": 457, "symmetry": "A1", "relative_intensity": null, "raman_active": true, "kinetic_energy": "Al 100%"}, {"frequency_cm-1": 463, "symmetry": "A2", "relative_intensity": null, "raman_active": false, "kinetic_energy": "Al 100%"}, {"frequency_cm-1": 476, "symmetry": "E (⊥ c)", "relative_intensity": 100, "raman_active": true, "kinetic_energy": "O 78%, Al 21%", "motion": "stretches Al–O"}, {"frequency_cm-1": 580, "symmetry": "A2", "relative_intensity": null, "raman_active": false, "kinetic_energy": "Al 100%"}, {"frequency_cm-1": 738, "symmetry": "E (⊥ c)", "relative_intensity": 69, "raman_active": true, "kinetic_energy": "C 87%", "motion": "stretches Al–C"}, {"frequency_cm-1": 802, "symmetry": "E (⊥ c)", "relative_intensity": 46, "raman_active": true, "kinetic_energy": "C 77%, Al 21%", "motion": "stretches Al–C"}, {"frequency_cm-1": 806, "symmetry": "B2 (∥ c)", "relative_intensity": 72, "raman_active": true, "kinetic_energy": "C 72%, Al 27%", "motion": "stretches Al–C"}, {"frequency_cm-1": 827, "symmetry": "B1", "relative_intensity": null, "raman_active": true, "kinetic_energy": "C 93%", "motion": "stretches Al–C"}]}, "ground_state": {"method": "r²SCAN", "program": "dft", "energy_above_hull_meV_per_atom": 102, "magnetic_order": "none"}, "notes_on_the_results": {"notes": ["The Born charges, as means over directions and each element's atoms, are 2.58 for Al, −2.58 for C and −2.58 for O.", "The remaining notes are on the crystal's structure and ground state.", "Another structure of this formula, one from the Materials Project in space group Pna2_1, lies 20 meV per atom below the crystal."]}, "run_times": {"this_property": ["r²SCAN DFPT Γ-point phonons, permittivity and Born charges with their ground state (8 atoms, 144 k-points, further k-points of its own for the field's response): 8 s on 16 vCPUs (Intel Xeon)."]}}